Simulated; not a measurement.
{"formula": "CaAl2O4", "space_group": "Pnma", "property": "barrier to an ion's migration", "of": {"ion": "Ca", "charge": 2, "mechanism": "interstitial", "path": "the easiest"}, "method": {"name": "r²SCAN in a supercell, on paths from nudged elastic bands in the learned potential PET-OMat", "program": "The DFT code, with UPET 0.3.1 and ASE 3.30 for the paths", "known_error": "For insulators' own interstitials we have compared only four barriers with measurements, and plain r²SCAN was 0.2 to 0.4 eV too low for F in three fluorites, and 0.06 for Ag in AgBr; the highest of those barriers is about 1.0 eV."}, "notes": ["The barrier is the least energy, above the lowest form of one isolated interstitial, at which the hops that were found join into an endless path. The energy to make the interstitial, its binding to other defects, and zero-point motion are left out.", "The potential's own figures, the hops' lengths and the size corrections come from structures that the learned potential PET-OMat relaxed and DFT didn't. The potential was trained on PBE, and has no notion of charge.", "Each energy has its own size correction, for the strain between the defect and its periodic copies, which the potential finds in a cell of 168 atoms.", "Within one search, any second potential only recalculates the energies, with no atom moved, and its figures aren't given here.", "The search follows a limited number of forms and hops, and can miss a lower path.", "Fixed settings of the search for hops, unless a run says otherwise: BFGS relaxes the defect's forms to 0.015 eV/Å or for 150 steps, whichever comes first. Each hop is first relaxed halfway along, in up to 5 of the roomiest ways past the atoms in between. Only hops that may bear on a barrier, and a few more, get a band, by one of those ways. Another way gets one only if its middle lies below that band's top, so a lower way can be missed. A band starts with 5 to 9 images between its ends, and has springs of 1 eV/Å² and the improved tangent. FIRE moves it to 0.3 eV/Å or for 25 steps, and then, with its top image climbing and looser limits for the others, to 0.04 eV/Å or for 80 steps. A band that passes a resting place is split there. A top image that hasn't settled is then moved on its own, by BFGS. A hop is given up if its ends relax to other places, if over 0.12 eV/Å is left on its top image, or if an atom jumps over 2.2 Å between images. In a larger cell BFGS relaxes each form and saddle to 0.01 eV/Å or for 110 steps, with a saddle kept from moving along its unstable mode, or along its band if none is found. It counts as lost there if its fastest atom's distance to one of its 4 nearest neighbours changes by over 0.3 Å. Any band still running 120 minutes into the search is stopped, and so is any relaxation at 180 minutes.", "Fixed settings of the denser bands in PET-OMat: up to 12 hops that still have no saddle, and may decide the easiest path or the barrier that was asked for, get such bands from two starts, and keep the lower. Those have 7 to 35 images between their ends, whatever number the run has set, and springs of 5 eV/Å². FIRE moves them whole for up to 250 steps, and only then do their top images climb, by BFGS. They are given up 220 minutes into the search, and in this potential the search's other two limits on time are 180 minutes longer than usual.", "Fixed settings of DFT's correction of a hop: it takes up to 10 quasi-Newton steps, which start from the potential's force constants and move no atom over 0.2 Å. They end once the next is predicted to change the energy by under 0.02 eV, or 0.06 after the last that is allowed, and that change is added. A saddle whose first forces reach 0.15 eV/Å (rms) is also tested by a step off it, if any step is left.", "The remaining notes are on the crystal's structure and ground state.", "The measured crystal that matches it was made under high pressure, and may be only metastable at normal pressure.", "A real form can lie above another if it is made at high pressure or temperature. DFT can also misrank two forms, as r²SCAN puts rutile above anatase, and hcp Co above bcc.", "The gap in r²SCAN is typically 20 to 30% too narrow, by our tests."], "caution": "The crystal's structure or ground state is in some doubt; see the notes after the results.", "values": {"barrier_eV": 2.73, "path_crosses_the_crystal": "along b", "hops_calculated_in_DFT": [{"between": "two like interstitial sites", "length_Å": 2.87, "direction": "along b", "saddle_above_the_lowest_form_eV": 2.73}], "neighbours_of_the_moving_ion": {"at_the_limiting_saddle": "4 O at 1.94 to 2.06 Å and 3 Al at 2.29 to 2.55 Å", "nearest_other_atom_there": "O at 2.48 Å", "nearest_O_there_had_they_not_moved": "1.69 to 1.92 Å"}, "size_correction_in_the_barrier_eV": 0.03, "by_the_learned_potential_alone": {"barrier_eV": 2.31, "energies_along_the_limiting_hop_without_size_correction_eV": [0.87, 1.19, 1.97, 2.28, 2.01, 1.21, 0.87], "limiting_hop_bows_by_Å": 0.6}}, "structure": {"cell": {"a": 8.907, "b": 2.867, "c": 10.314}, "sites": [["Ca", "4c", 0.2421, 0.25, 0.1559], ["Al", "4c", 0.0617, 0.25, 0.3891], ["Al", "4c", 0.0814, 0.25, 0.8973], ["O", "4c", 0.0774, 0.25, 0.5719], ["O", "4c", 0.2968, 0.25, 0.8466], ["O", "4c", 0.3857, 0.25, 0.5196], ["O", "4c", 0.4738, 0.25, 0.2845]], "relaxed_in": "r²SCAN", "starting_structure": "a measured one from the Crystallography Open Database"}, "ground_state": {"method": "r²SCAN", "program": "dft", "energy_above_hull_meV_per_atom": 32, "magnetic_order": "none"}, "notes_on_the_results": {"notes": ["The supercell has 84 atoms and repeats every 8.6 Å, with the crystal's lattice held. The interstitial is made by adding Ca²⁺, against a uniform background charge, so no polaron goes with it. PET-MAD was tried first, but didn't reach the saddle of a hop that might decide the barrier.", "As the potential relaxes it, without DFT, the interstitial can rest in several forms. The lowest turned up only along one of the paths, and is at (0.12, 0.18, 0.42), with 4 O at 2.02 to 2.23 Å, 1 more O at 2.41 Å and 2 Al at 2.45 to 2.79 Å (2 atoms of Al have moved up to 1.9 Å). Form A, which is 0.90 eV higher, is at (0.22, 0.75, 0.49), with 5 O at 1.99 to 2.14 Å, 4 Al at 2.47 to 2.81 Å and 1 Ca at 2.31 Å.", "On the potential's interstitial and saddle, r²SCAN found forces of 0.27 eV/Å (rms). Relaxing them in r²SCAN moved atoms by up to 0.06 Å. That took 2 steps for the interstitial and 3 steps for the saddle.", "Of 12 candidate hops, the potential has a finished band for 10. With no correction for the cell's size, it has the limiting hop's top at 2.28 eV. The lowest hops that this calculation left to the potential are one in which 2 atoms move, but not in step, by 3.76 and 1.73 Å, with its top at 3.44 eV by a path that bows 2.5 Å; one in which 2 atoms move together, by 3.76 and 3.35 Å, at 3.44 eV; one in which 2 atoms move together, by 5.53 and 1.73 Å, at 3.44 eV. Those with no finished band include one in which 2 atoms move, by 5.46 and 1.73 Å, whose roughly relaxed middle lies at 3.08 eV.", "No barrier is given for all three directions, since DFT didn't settle the saddle in 10 steps from the learned potential's structure.", "The remaining notes are on the crystal's structure and ground state.", "The crystal lies 32 meV per atom above another structure of this formula, one from the Materials Project in space group P2_1/m."]}, "run_times": {"this_property": ["The learned potential PET-MAD, relaxations and nudged elastic bands for an interstitial's hops, then single points of the smaller cell in PET-OMat (85 atoms, at least 8 paths, minima and saddles relaxed again with 169 atoms): 5.0 h on 16 vCPUs (AMD EPYC).", "The learned potential PET-OMat, relaxations and nudged elastic bands for an interstitial's hops, then single points of the smaller cell in PET-MAD (85 atoms, at least 10 paths, minima and saddles relaxed again with 169 atoms): 91 min on 16 vCPUs (Intel Xeon).", "The learned potential PET-OMat, finite-difference Hessian to precondition DFT's steps, 2 runs (85 atoms): 54 to 78 s each on 4 vCPUs (AMD EPYC).", "r²SCAN single point, 8 runs (85 atoms, 1 k-point, charged cell): 13 to 19 s each on 4 vCPUs (AMD EPYC), summing to 2.1 min.", "Together these used 104 vCPU-hours."]}}